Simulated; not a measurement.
{"formula": "CaGeF6", "space_group": "Fm-3m", "property": "Seebeck coefficient against doping and temperature", "of": {"carriers": "electrons"}, "method": {"name": "Boltzmann equation at a constant relaxation time, on r²SCAN's bands with spin–orbit coupling", "program": "The DFT code and BoltzTraP2 26.3.1", "known_error": "In our only tests with gaps over 1 eV in r²SCAN, on three oxides and TiCoSb, whose gaps reach 2.2 eV, it fell short of all 14 measured coefficients, typically by a third."}, "notes": ["BoltzTraP2 interpolated the bands from 32 k-points that symmetry leaves distinct, and misses further points near the edges by about 1 meV.", "Each mass is that of one parabolic band with as many electrons and the same conductivity or Seebeck coefficient.", "While one sign of carrier conducts, the coefficient depends on how the relaxation time changes with energy, and not on its length. The second set of values has scattering in proportion to the density of states, which in doped crystals missed measurements by more, nearly always falling short, and sometimes had the wrong sign.", "The highest power factor is sought among the dopings of 10¹⁷ to 10²¹ per cm³ that give the coefficient the carriers' own sign, and leave the Fermi level within 0.5 eV of the gap.", "Doping only moves the Fermi level in the static crystal's bands, which is crude at 10²¹ per cm³. Phonon drag and polarons are left out, and whether the crystal can be so doped or so heated isn't calculated.", "The remaining notes are on the crystal's structure and ground state.", "The gap of a halide in r²SCAN is typically 25 to 35% too narrow, by our tests."], "caution": "The crystal's structure or ground state is in some doubt; see the notes after the results.", "values": {"net_doping_per_cm3": [1e+18, 1e+19, 1e+20, 1e+21], "seebeck_coefficient_microvolt_per_K": {"300 K": [-442, -249, -89, -21], "600 K": [-533, -336, -154, -42], "900 K": [-586, -389, -200, -63]}, "seebeck_coefficient_with_scattering_by_density_of_states_microvolt_per_K": {"300 K": [-392, -203, -60, -6], "600 K": [-483, -287, -112, -11], "900 K": [-534, -337, -151, -17]}, "conductivity_over_relaxation_time_1e18_per_ohm_m_s": {"300 K": [0.041, 0.41, 4.0, 31], "600 K": [0.04, 0.4, 3.8, 31], "900 K": [0.038, 0.38, 3.7, 30]}, "fermi_level_above_the_conduction_band_bottom_eV": {"300 K": [-0.07, 0.0, 0.11, 0.48], "600 K": [-0.19, -0.07, 0.09, 0.47], "900 K": [-0.34, -0.15, 0.05, 0.45]}, "conductivity_mass_in_electron_masses": {"300 K": [0.69, 0.69, 0.71, 0.9], "600 K": [0.71, 0.71, 0.73, 0.91], "900 K": [0.74, 0.74, 0.76, 0.94]}, "seebeck_mass_in_electron_masses": {"300 K": [0.67, 0.67, 0.68, 0.7], "600 K": [0.68, 0.68, 0.68, 0.7], "900 K": [0.68, 0.69, 0.69, 0.71]}, "highest_power_factor_over_relaxation_time_1e10_W_per_m_K2_s": {"300 K": 3.4, "600 K": 9.2, "900 K": 16}, "doping_at_that_power_factor_per_cm3": {"300 K": 5e+19, "600 K": 1e+20, "900 K": 2e+20}, "seebeck_coefficient_at_that_power_factor_microvolt_per_K": {"300 K": -130, "600 K": -136, "900 K": -142}, "gap_of_these_bands_eV": 7.36}, "structure": {"cell": {"a": 8.081}, "sites": [["Ca", "4a", 0, 0, 0], ["Ge", "4b", 0.5, 0.5, 0.5], ["F", "24e", 0.2776, 0, 0]], "relaxed_in": "r²SCAN", "starting_structure": "a calculated one from the Open Quantum Materials Database"}, "ground_state": {"method": "r²SCAN", "program": "dft", "energy_above_hull_meV_per_atom": 7, "magnetic_order": "none"}, "notes_on_the_results": {"notes": ["The bands have a gap of 7.36 eV, against a gap of 7.37 eV without spin–orbit coupling.", "Within 0.3 eV of their bottom, the conduction bands have minima at Γ (one valley).", "The remaining notes are on the crystal's structure and ground state.", "The crystal lies 7 meV per atom above another structure of this formula, one built by analogy with a form of CaSnF₆, in space group R-3."]}, "run_times": {"this_property": ["r²SCAN+SOC single point with band energies, 2 runs (8 atoms, 4×4×4 k-mesh): 5 s (bands at 2 k-points) and 10 s (bands at 20 k-points) on 4 vCPUs (AMD EPYC).", "r²SCAN+SOC single point with band energies (8 atoms, 4×4×4 k-mesh, bands at 38 k-points): 12 s on 16 vCPUs (Intel Xeon).", "BoltzTraP2, band interpolation and Boltzmann transport (8 atoms, 10 bands, 32 irreducible k-points): 7 s on 4 vCPUs (AMD EPYC).", "BoltzTraP2, band interpolation and search for valleys (8 atoms, 10 bands, 32 irreducible k-points): 3 s on 4 vCPUs (AMD EPYC).", "Together these used 4.9 vCPU-minutes."]}}